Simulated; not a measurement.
{"formula": "LuFe2O4", "space_group": "R-3m", "property": "sound speeds, the Debye temperature, and rough estimates of the thermal conductivity", "method": {"name": "Christoffel's equation for sound, starting from the crystal as relaxed in optB86b-vdW", "program": "VASP 6.6.1", "in_general": "The elastic constants, from strained cells in the ground state's own method, give the speeds and the Debye temperature. Cahill's model gives the conductivity of a glass, and Slack's formula a rough one for the crystal, with no scattering calculated and the anharmonicity guessed from Poisson's ratio. In our test on 51 measured crystals, with r²SCAN's elastic constants, Slack's was typically off by a factor of 2.6, either way. The ground state's own program gives the stresses. Our own scripts fit the elastic constants to them, and apply the published formulas.", "caveats": ["The ground state's runs didn't search the filling of the open d or f shell, so a state of lower energy, perhaps with a gap, may have been missed."]}, "structure": {"cell": {"a": 3.408, "c": 25.102}, "sites": [["Lu", "3a", 0, 0, 0], ["Fe", "6c", 0, 0, 0.2128], ["O", "6c", 0, 0, 0.1269], ["O", "6c", 0, 0, 0.2913]], "relaxed_in": "optB86b-vdW", "starting_structure": "a calculated one from the Materials Project"}, "values": {"longitudinal_sound_speed_of_a_polycrystal_in_km/s": null, "shear_sound_speed_of_a_polycrystal_in_km/s": null, "Debye_mean_of_the_sound_speeds_in_km/s": null, "highest_sound_speed_in_any_direction_in_km/s": null, "lowest_sound_speed_in_any_direction_in_km/s": null, "acoustic_impedance_of_a_polycrystal_in_MRayl": null, "Debye_temperature_from_the_elastic_constants_in_K": null, "least_lattice_thermal_conductivity_at_300_K_by_Cahill's_model_in_W/(m_K)": null, "lattice_thermal_conductivity_at_300_K_by_Slack's_formula_in_W/(m_K)": null}, "notes_on_the_results": {"notes": ["Sound, from the elastic constants by VASP's optB86b-vdW: not settled, since a strained cell's calculation failed."]}, "run_times": {"this_calculation": ["The learned potential PET-OMat, finite-difference Hessian to precondition DFT's relaxation, 5 runs (14 atoms): 9 to 11 s each on 4 vCPUs (Intel Xeon), summing to 49 s.", "VASP, optB86b-vdW relaxation in a fixed cell for the elastic constants, 4 runs (14 atoms, 1,008 k-points, spin-polarised): from 1.9 h (3 steps) to 3.8 h (4 steps) on 16 vCPUs (AMD EPYC), summing to 12 h.", "VASP, optB86b-vdW relaxation in a fixed cell for the elastic constants, unfinished (14 atoms, 1,008 k-points, spin-polarised): 6.0 h on 16 vCPUs (Intel Xeon).", "Together these used 291 vCPU-hours."]}}